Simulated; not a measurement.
{"formula": "CuInS2", "space_group": "P-4m2", "property": "vacancy", "of": {"defect": "In vacancy", "ends_as": "Cu on In's site beside a vacancy of Cu", "charge": 0}, "method": {"name": "r²SCAN supercell, relaxed in a fixed cell", "program": "dft", "known_error": "In 25 pure metals the vacancy's energy was 0.3 eV from the measured one on average and up to 1.1 eV off, and five vacancies other than O's in compounds with a gap were 0.2 to 1.1 eV too low; no alloy or metallic compound was checked, and of magnetic compounds only two oxides, whose O vacancies were 0.3 and 0.9 eV too high."}, "notes": ["It is in a supercell of 64 atoms that repeats every 11.1 Å.", "In the compound the chemical potential of In is at most its element's, and wherever it is lower, the vacancy costs less by as much.", "This functional tends to spread holes that may really be localised, with a distortion and a deep level, and no starting structure was made to localise a single one.", "Only the neutral defect was calculated, though in a crystal with a gap a charged one may cost less.", "The remaining notes are on the crystal's structure and ground state.", "r²SCAN puts Cu's and Ag's filled d levels too high, so such a compound's gap is typically 0.6 to 1.1 eV too narrow, and can close."], "values": {"formation_energy_with_its_atom_put_in_its_element_eV": 2.37, "the_same_with_no_atom_moved_eV": 3.63, "element_as": "tetragonal In (space group I4/mmm)", "change_of_net_moment_muB": null}, "structure": {"cell": {"a": 3.932, "c": 5.49}, "sites": [["Cu", "1a", 0, 0, 0], ["In", "1c", 0.5, 0.5, 0.5], ["S", "2g", 0, 0.5, 0.2222]], "relaxed_in": "r²SCAN", "starting_structure": "a calculated one from the Open Quantum Materials Database"}, "ground_state": {"method": "r²SCAN", "program": "dft", "energy_above_hull_meV_per_atom": 0, "magnetic_order": "none"}, "notes_on_the_results": {"notes": ["Relaxing moves the nearest atoms: 4 S by 0.18 Å inwards on average. One Cu atom moves into the empty site and leaves its own, so the defect is an antisite beside a vacancy of Cu. The distances that shorten by 0.4 Å or more, to under 3.6 Å, are 1 Cu–S from 6.13 to 2.31 Å, 1 Cu–S from 4.70 to 2.32 Å and 1 Cu–S from 4.56 to 2.33 Å.", "It has no moment in this cell, where both spins share an odd number of electrons equally, though a lone vacancy would have at least one unpaired. A state with another net moment lies within 0.01 eV of this one, so its moment is unsure. The crystal's gap in r²SCAN is 0.32 eV, and the vacancy leaves 3.0 holes in the valence band or near it. Electrons or holes crowd the band of so small a cell, and an estimate of that, 0.10 eV, has been taken off the energy.", "A learned potential (PET-OMat) gave DFT its first guess, and found no other low minimum by pushing the atoms around this vacancy. Two further starting structures for DFT had a new bond between two of the vacancy's anions. Those gave no clearly lower form. The potential also relaxed nearby atoms of other elements into the empty site. Only its lowest result was a further starting structure for DFT, with one Cu moved in from 3.9 Å away. That led to the lowest form. No run began with a new bond between the anions around the site that the Cu left, which might lower the form with the moved Cu. A form with the site still empty could persist behind a barrier, which wasn't calculated. Such a search can miss a still lower form. Also relaxed: the same site from its first guess, 0.74 eV higher (its largest move is In's 0.17 Å); the same site from a starting structure with bonded anions, 1.61 eV higher (its largest move is S's 0.99 Å and its shortest new contact is S–S at 2.16 Å). Part of that comparison is only on the relaxation's coarser k-points."]}, "run_times": {"this_property": ["The learned potential PET-OMat, relaxations of a supercell with a vacancy (63 atoms, 1 defect position): 43 s on 16 vCPUs (AMD EPYC).", "r²SCAN relaxation in a fixed cell, 5 runs (2×2×2 k-mesh): from 49 s (63 atoms, 5 steps) to 2.0 min (63 atoms, 7 steps) on 16 vCPUs (Intel Xeon), summing to 7.1 min.", "r²SCAN single point, 7 runs (63 atoms): from 35 s (32 k-points) to 83 s (2×2×2 k-mesh, spin-polarised) on 16 vCPUs (Intel Xeon), summing to 6.2 min.", "r²SCAN single point, 7 runs: from 11 s (4 atoms, 128 k-points) to 18 min (63 atoms, 32 k-points) on 4 vCPUs (Intel Xeon), summing to 43 min.", "Together these used 6.6 vCPU-hours.", "Its runs, timed or not, include those on the perfect crystal, but not any shared ones behind its element's energy.", "Besides those, the learned potential PET-OMat, relaxations with an atom of another element moved into the empty site: 3 min on 16 vCPUs (Intel Xeon), for 64 vacancies at once."]}}